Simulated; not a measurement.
{"formula": "Fr2NaYbCl6", "space_group": "Fm-3m", "property": "effective masses", "method": {"name": "r²SCAN+rVV10 without spin–orbit coupling or phonons, as the bare bands' conductivity masses, averaged over each edge's carriers at 300 K", "program": "The DFT code and BoltzTraP2 26.3.1"}, "notes": ["The distance to the next band is the least at one k-point, among the states within 0.1 eV of the edge.", "The masses are averaged over magnetic domains.", "Spin–orbit coupling on its heavy atoms can change the masses markedly.", "Spin–orbit coupling splits a degenerate valence top, and in our tests on nine cubic crystals made the holes' density-of-states mass 1.8 times lighter.", "The moments are held in their order, which a real crystal may have lost at 300 K. Another order, even of nearly the same energy, can halve or double a heavy mass.", "Values are capped at 50 mₑ. A heavier mass is only rough, and the interpolation's noise can make it far too light.", "The remaining notes are on the crystal's structure and ground state.", "Nearly all the compounds of Fr from which the hull is built are copies of like elements' compounds, so a missing competing phase is likelier than usual.", "r²SCAN binds trivalent Yb too weakly, by about 0.6 eV for each Yb atom beyond its usual error, and divalent YbCl₂ by 0.4, in our tests against measurement. It also puts Yb's filled 4f levels too high, which narrows the gap of a compound of divalent Yb or closes it.", "Beside the open 4f shell of trivalent Ce, Eu or Yb, the gap in r²SCAN+rVV10 usually opens at the 4f levels, and was 4 to 8 times too narrow in our tests on five oxides.", "r²SCAN+rVV10 can choose the wrong magnetic order, or give one to a crystal that really has none."], "caution": "Some of these results are doubtful; see the notes after them.", "structure": {"cell": {"a": 10.636}, "sites": [["Fr", "8c", 0.25, 0.25, 0.25], ["Na", "4a", 0, 0, 0], ["Yb", "4b", 0.5, 0.5, 0.5], ["Cl", "24e", 0.2568, 0, 0]], "relaxed_in": "r²SCAN+rVV10", "starting_structure": "a guess, made by putting other elements into another crystal's structure, with its cell estimated from like compounds, by learned potentials and a fit to DFT's volumes"}, "values": {"electron_mass_mₑ": "over 50", "electron_density_of_states_mass_mₑ": 15, "effective_density_of_conduction_states_at_300_K_per_cm3": 1.5e+21, "distance_to_the_next_conduction_band_of_its_spin_eV": "over 5", "hole_mass_mₑ": 4.6, "hole_density_of_states_mass_mₑ": 7.1, "effective_density_of_valence_states_at_300_K_per_cm3": 4.8e+20, "distance_to_the_next_valence_band_of_its_spin_eV": 0.0}, "ground_state": {"method": "r²SCAN+rVV10", "program": "dft", "energy_above_hull_meV_per_atom": 0, "magnetic_order": "antiferromagnetic", "kind_of_order_is_decided_in_this_method": false}, "notes_on_the_results": {"notes": ["Electrons: 200 mₑ in all directions. Their density-of-states mass, with all bands and valleys, is 15.3 mₑ. At the edge's own wavevector, the next band of its spin lies 5.39 eV higher. Among the states within 0.1 eV of the edge, that vertical distance falls to about 5.24 eV.", "Two bands of one spin meet at the valence top, to within 5 meV.", "The gap of these bands, 0.73 eV, is well under HSE06's, 3.67, so their edges may be other states than the real ones, or have other shapes.", "The magnetic cell is twice as large as the crystal's primitive cell. That folds the bands, so the next band can be the same one, brought from another wavevector.", "The remaining notes are on the crystal's structure and ground state.", "The magnetic order is undecided, since the lowest states are too close to rank with confidence. The spins lie 7.5 Å or more apart and hardly couple, so they would be paramagnetic at all but the lowest temperatures.", "A distortion to a lower symmetry strains the crystal by up to 0.5%, which is averaged out in the structure that is given."], "on_the_method": {"known_error": "We have no test on magnets or on bands as narrow as its electrons' and holes', whose masses depend strongly on the functional, and whose real carriers often hop as small polarons."}}, "run_times": {"this_property": ["r²SCAN+rVV10 single point with band energies, 5 runs (20 atoms, 64 k-points, spin-polarised): from 60 s (bands at 101 k-points) to 5.8 min (bands at 320 k-points) on 16 vCPUs, summing to 14 min.", "BoltzTraP2, band interpolation and Boltzmann transport (20 atoms, 30 bands, 290 irreducible k-points): 6 s on 4 vCPUs (AMD EPYC).", "Together these used 3.7 vCPU-hours."]}}